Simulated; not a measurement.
{"formula": "TiMn3Ga2C2", "space_group": "P3m1", "property": "magnetocrystalline anisotropy and orbital moments", "method": {"name": "r²SCAN with spin–orbit coupling, in the projected form, by second variation, summed by tetrahedra", "program": "dft", "known_error": "On 20 ferromagnetic metals in our tests, given their measured structures and orders, it had the measured easy direction for 16 and the anisotropy constant within a factor of two for 10, but another order can reverse its sign. r²SCAN has no unique form for spins that can tilt. On 60 random magnets with small cells, in the DFT code but with smearing, older PAW data and coarser k-meshes, the spin–orbit part in its multicollinear form, which we trust less, differed from the projected form's by a median of 21%, and had the other sign for 6. In the projected form, second variation came within 10% of self-consistent runs for 56 of the 58 of those that had both."}, "notes": ["The anisotropy is for 0 K, and includes the dipolar energy. We haven't tested the orbital moments against measurements.", "The remaining notes are on the crystal's structure and ground state.", "r²SCAN can give a metal moments that are too large, or that the real one lacks, and can choose the wrong order."], "caution": "Some of these results are doubtful; see the notes after them.", "values": {"anisotropy_constant_MJ_per_m3": 0.0099, "anisotropy_energy_meV_per_magnetic_atom": 0.0019, "easy_axis": "c", "direction_is_clear_of_the_k_point_error": false, "spin_magnetisation_T": 0.38, "orbital_moments_μB": {"spins along c": {"Ti": -0.005, "Mn1": 0.022, "Mn2": 0.021, "Mn3": 0.012}, "spins along a": {"Ti": -0.01, "Mn1": 0.02, "Mn2": 0.022, "Mn3": 0.02}}}, "structure": {"cell": {"a": 2.932, "c": 12.696}, "sites": [["Ti", "1a", 0, 0, 0], ["Mn", "1a", 0, 0, 0.3339], ["Mn", "1b", "1/3", "2/3", 0.4995], ["Mn", "1b", "1/3", "2/3", 0.8242], ["Ga", "1a", 0, 0, 0.6619], ["Ga", "1b", "1/3", "2/3", 0.1713], ["C", "1c", "2/3", "1/3", 0.4167], ["C", "1c", "2/3", "1/3", 0.8998]], "relaxed_in": "r²SCAN", "starting_structure": "a calculated one from the Open Quantum Materials Database"}, "ground_state": {"method": "r²SCAN", "program": "dft", "energy_above_hull_meV_per_atom": 78, "magnetic_order": "ferrimagnetic"}, "notes_on_the_results": {"notes": ["In the calculated order, spins are parallel out to 3.99 Å, and opposed in all of the Mn2–Mn3 pairs at 4.12 Å and in none of the Mn1–Mn2 pairs at 4.95 Å. An element's sites are numbered as they come in the structure. The real crystal's pattern can be another.", "Spin–orbit coupling is added to the collinear state by second variation. In r²SCAN the spin moments within atomic spheres are Ti 0.16, Mn1 2.47, Mn2 2.44, Mn3 −2.01, Ga2 −0.06, C1 −0.29, C2 0.11 μB.", "The easy axis comes out as c. Spins at right angles to it, along a, cost 0.0019 meV per magnetic atom more, so K = 0.010 MJ/m³, to within about 0.064 from the k-points and how they are summed. K is too near its error, so which direction is easier isn't settled.", "In meV per magnetic atom, the energy along a less that along c is made of +0.103 from spin–orbit coupling in second variation with smearing, −0.009 from removing the smearing and −0.092 from the dipolar fields between the atoms (without a sample's shape). Half the change in each element's spin–orbit energy is Ti −0.003, Mn +0.089, Ga +0.017, C +0.000. That splits what two elements cause together equally between them, and would add up to the first part if second order were exact.", "Orbital moments are means over a site's atoms, projected on orthogonalised (Löwdin) atomic orbitals, in second variation, and positive where parallel to the atom's spin.", "The anisotropy field 2|K|/M would be 0.065 T and the hardness 0.29, but no field, magnetic hardness or energy product is given as a value, since K's sign isn't settled.", "The dipolar part is summed over the spin density of the run without spin–orbit coupling. It leaves out each atom's field on itself, taking an atom to be all the points that lie nearest to it. With touching spheres as the atoms, it would be −0.090 meV per magnetic atom, in place of −0.092.", "In its projected form, r²SCAN sees the spin density only along the direction that is being tested, so a tilt of the spins away from that direction has no exchange field.", "The finest k-mesh has 3,528 points. The directions' energies are summed on it by tetrahedra, which have no smearing but converge more slowly with the k-mesh. The density, the spin and orbital moments and the elements' shares have a Gaussian smearing of 0.1 eV. The PAW data and the cutoff, of 528 eV, are the defaults of the DFT code."]}, "run_times": {"this_property": ["r²SCAN single point (8 atoms, 441 k-points, spin-polarised): 16 s on 4 vCPUs (Intel Xeon).", "NumPy and SciPy, dipolar sum over the spin density: 3 s on 4 vCPUs (Intel Xeon).", "r²SCAN single point with force-theorem magnetic anisotropy, continued from the converged state (8 atoms, 441 k-points, 3,528-point k-mesh for the non-self-consistent bands, spin-polarised): 2.3 min on 4 vCPUs (Intel Xeon).", "Together these used 10 vCPU-minutes."]}}